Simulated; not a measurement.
{"formula": "CsLiBeBr4", "space_group": "P2_1/m", "property": "effective masses", "method": {"name": "r²SCAN+rVV10 without spin–orbit coupling or phonons, as the bare bands' conductivity masses, averaged over each edge's carriers at 300 K", "program": "The DFT code and BoltzTraP2 26.3.1", "known_error": "In our tests against HSE06 with spin–orbit coupling, r²SCAN's mean masses were 8% off for the electrons of 12 semiconductors and 13% off for the holes of nine, which were mostly too light."}, "notes": ["A carrier's mass is the harmonic mean over directions.", "The distance to the next band is the least at one k-point, among the states within 0.1 eV of the edge.", "Values are capped at 50 mₑ. A heavier mass is only rough, and the interpolation's noise can make it far too light.", "Coordinates of k are in the reciprocal axes of the conventional cell.", "The remaining notes are on the crystal's structure and ground state.", "The gap of a halide in r²SCAN+rVV10 is typically 25 to 35% too narrow, by our tests."], "values": {"electron_mass_mₑ": 0.35, "electron_masses_by_direction_mₑ": {"along b": 0.33, "at 17° from the normal to the ab plane": 0.35, "at 17° from a": 0.36}, "electron_density_of_states_mass_mₑ": 0.34, "effective_density_of_conduction_states_at_300_K_per_cm3": 5e+18, "conduction_bottom_at": "Γ", "distance_to_the_next_conduction_band_eV": 0.66, "hole_mass_mₑ": 1.5, "hole_masses_by_direction_mₑ": {"along b": 0.53, "along a": 7.7, "normal to the ab plane": "over 50"}, "hole_density_of_states_mass_mₑ": 3.9, "effective_density_of_valence_states_at_300_K_per_cm3": 1.9e+20, "valence_top_at": "zone-boundary point k = (0, 0, 0.5)", "distance_to_the_next_valence_band_eV": 0.6}, "structure": {"cell": {"a": 5.961, "b": 7.324, "c": 9.533, "beta": 106.8}, "sites": [["Cs", "2e", 0.2269, 0.25, 0.3862], ["Li", "2e", 0.6197, 0.25, 0.9949], ["Be", "2e", 0.13, 0.25, 0.7952], ["Br", "2e", 0.0439, 0.25, 0.9993], ["Br", "2e", 0.8286, 0.25, 0.6044], ["Br", "4f", 0.3584, 0.0103, 0.7913]], "relaxed_in": "r²SCAN+rVV10", "starting_structure": "a calculated one from the Alexandria database"}, "ground_state": {"method": "r²SCAN+rVV10", "program": "dft", "energy_above_hull_meV_per_atom": 18, "magnetic_order": "none"}, "notes_on_the_results": {"notes": ["The valence band comes within 0.02 eV of its top at Γ too.", "Holes, whose edge lies at the zone-boundary point k = (0, 0, 0.5): 0.53 mₑ along b, 7.73 along a and 360 normal to the ab plane, with a harmonic mean of 1.49. Their band comes within 0.02 eV of that edge at Γ, where the gap counts as direct. Their density-of-states mass, with all bands and valleys, is 3.87 mₑ. At the edge's own wavevector, the next band lies 0.72 eV lower. Among the states within 0.1 eV of the edge, that vertical distance falls to about 0.60 eV."]}, "run_times": {"this_property": ["r²SCAN+rVV10 single point with band energies, 6 runs (14 atoms, 24 k-points): from 8 s (bands at 48 k-points) to 37 s (bands at 320 k-points) on 16 vCPUs, summing to 1.8 min.", "BoltzTraP2, band interpolation and Boltzmann transport (14 atoms, 2 bands, 522 irreducible k-points): 12 s on 4 vCPUs (AMD EPYC).", "Together these used 30 vCPU-minutes."]}}